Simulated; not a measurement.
{"formula": "Be2TeS", "space_group": "I-42d", "property": "band gap under pressure", "method": {"name": "r²SCAN, from cells of slightly less and more volume with the shape and atoms relaxed, at 0 K", "program": "dft", "known_error": "In our tests of r²SCAN on nine mostly stiff crystals without moments, the gap's dE/d ln V was on average 1.0 eV from the measured one and its dE/dP 7 meV per GPa, though a soft crystal's error per GPa can be many times that."}, "notes": ["The slopes leave out spin–orbit coupling, which can change them.", "The remaining notes are on the crystal's structure and ground state.", "The gap in r²SCAN is typically 20 to 30% too narrow, by our tests.", "With spin–orbit coupling a gap in r²SCAN is usually too narrow, so it needn't be nearer the real one than the gap without."], "structure": {"cell": {"a": 5.266, "c": 10.492}, "sites": [["Be", "8d", 0.2965, 0.25, 0.125], ["Te", "4a", 0, 0, 0], ["S", "4b", 0, 0, 0.5]], "relaxed_in": "r²SCAN", "starting_structure": "a calculated one from the Alexandria database"}, "values": {"gap_slope_with_pressure_meV_per_GPa": -23.3, "gap_slope_with_log_volume_eV": 1.75, "least_direct_gap_slope_with_log_volume_eV": 1.75, "hydrostatic_bulk_modulus_GPa": 75.1}, "ground_state": {"method": "r²SCAN", "program": "dft", "energy_above_hull_meV_per_atom": 72, "band_gap_eV": 2.62, "band_gap_with_spin_orbit_eV": 2.5, "magnetic_order": "none"}, "notes_on_the_results": {"notes": ["With 2% less and more volume (steps of 0.02 in ln V), and the shape and atoms relaxed, the pressure changes by +1.56 and −1.44 GPa, which is a bulk modulus of 75.1 GPa. Each 1% of volume changes a by 0.34% and c by 0.32%.", "The r²SCAN gap changes by −35 meV when squeezed and by +35 meV when stretched, so dE/d ln V is 1.75 eV and dE/dP is −23.3 meV per GPa.", "The gap stays direct, so the least direct gap has nearly the same slope."]}, "run_times": {"this_property": ["r²SCAN relaxation in a fixed cell, 5 runs (8 atoms, 245 k-points): from 7 s (1 step) to 13 s (2 steps) on 4 vCPUs (AMD EPYC), summing to 52 s.", "r²SCAN single point with band energies, 3 runs (8 atoms, 75 k-points, bands at 40 k-points): 8 to 9 s each on 4 vCPUs (AMD EPYC), summing to 26 s.", "Together these used 5.2 vCPU-minutes."]}}